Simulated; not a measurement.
{"material": "A free film of monoclinic (P2₁/c) ZrO2 with (110) faces, 8 layers of cations thick, in a 2×1 cell, at its crystal's own lattice, bare", "series": ["A free film of monoclinic (P2₁/c) ZrO2 with (110) faces, 8 layers of cations thick, at its crystal's own lattice, bare. What changes is the cell, in which a larger one allows more reconstructions.", "A free film of a compound in the phase monoclinic (P2₁/c) with (110) faces, 8 layers of cations thick, in a 2×1 cell, at its crystal's own lattice, bare. What changes is the compound."], "method": "Plane-wave PAW DFT in VASP 6.6.1, with static nuclei and a 600 eV cutoff, on a neutral periodic film of Zr32O64 with 14 Å of vacuum and a dipole correction. It was cut from the crystal's r²SCAN+rVV10 structure (indexed on a cell of 5.130, 5.234 and 5.291 Å at 90.0°, 99.1° and 90.0°), with a face of 10.583 × 7.328 Å at 96.4°. Energies are on a 1×1 k-mesh that is shifted off Γ. Levels are on a 1×2 one with Γ, which can miss a band's edge, and so are HSE06's energies, as differences from r²SCAN+rVV10's. One-shot HSE06 is HSE06's energy and levels on r²SCAN+rVV10's orbitals, without self-consistency. There is no vibrational energy, substrate or electrode. The learned potential PET-MAD, with an electrostatic term of ours, relaxed 917 arrangements of a face on 2 cuts of the crystal, with the inside held, and then 23 whole films. With its steps, r²SCAN+rVV10 relaxed 2 structures, and this is the lowest that keeps the phase. The others ended +0.52 eV from it. No larger cell was searched, and no other phase unless the film fell into it. Every atom was free, with no symmetry. The other functionals' values are single points on that structure and on its crystal's. By our own marks, a film keeps its phase if at most a twentieth of its middle layers' bonds break, as few are new, and as vectors they lie within 0.42 Å of the crystal's on average. A bond that moves by over 1.2 Å counts as broken.", "known_errors": ["r²SCAN+rVV10's bare surface energies, as means over Wulff shapes, against 17 measured on oxides, nearly all by calorimetry on powders: 28% off on average (our mark is 25%), and 7 are too large in size; the changes between them are 79% off (mark 50%), and 37 of 49 go the right way. This missed our marks. The measurements disagree too: monoclinic ZrO2 has 3.45 J/m² by its heat of solution (Radha et al., 2009), and 1.93 by that of adsorbing water (Drazin and Castro, 2015).", "r²SCAN+rVV10's shifts of the outer atoms, against 18 from diffraction on TiO2, Al2O3, MgO and ZnO: 64% off on average (our mark is 40%), and 12 are too large in size; 16 of 18 have the right sign. This missed our marks.", "The crystals' ionisation energies in HSE06, one-shot or self-consistent, against 9 from photoemission on oxides and GaN: 7% off on average (our mark is 10%), and 3 are too large in size; the changes between them are 71% off (mark 50%), and 24 of 27 go the right way. This missed our marks.", "A search with twice the effort, from another seed, found a lower form, by over 0.02 J/m², in 0 of 40 bare films that keep their phase. The largest gain was 0.00 J/m², or 0% of their mean surface energy.", "The records give the forms so found, but a film with no such start may have missed as much.", "In PBEsol, Quantum ESPRESSO's energies for each area differ from VASP's by 1.1% on average, in 82 of our bare films.", "On average over the 319 of our bare ZrO2 films that had both, one-shot HSE06 differs from self-consistent HSE06 by 0.2% in the energy for each area, +0.05 eV (+0.6%) in the ionisation energy and +0.12 eV (+2.4%) in the gap."], "thickness_at_the_crystal's_density_nm": 1.46, "r²SCAN+rVV10_phase": "Of the 156 bonds that its middle has as cut, it has broken 0, and it has made 0 new. As vectors they lie 0.11 Å from the crystal's. The coordination there is 6.7. So it keeps its phase.", "energies": {"about": "The film's energy over that of its crystal, for the area of its two faces, so it's their mean.", "surface_energy_J_per_m2": {"r²SCAN+rVV10": 1.711, "r²SCAN": 1.492, "PBEsol": 1.372, "LDA": 1.563, "one-shot HSE06": 1.372, "spread_as_percent_of_the_main_value": 20}, "the_compound's_usual_phase": "monoclinic (P2₁/c)", "the_film's_energy_over_that_phase's_crystal_meV_per_cation": {"r²SCAN+rVV10": 514.5, "r²SCAN": 448.4, "PBEsol": 412.6, "LDA": 469.9, "one-shot HSE06": 412.4}}, "r²SCAN+rVV10_stress": {"about": "The film's stress beyond its crystal's, as the mean of its two faces. It's positive where a face would shrink, and x is along the cell's first axis.", "surface_stress_N_per_m": {"xx": -2.69, "yy": 1.63, "xy": 0.2}}, "levels_eV": {"the_top's_vacuum_over_the_bottom's": {"r²SCAN+rVV10": 0.0, "r²SCAN": 0.0, "PBEsol": 0.0, "LDA": 0.0}, "about_the_edges": "Against the vacuum beside each face. The film's own edges are its last filled and first empty levels, wherever in the film they lie. The crystal's edges are those of the bulk, placed by the mean potential at the middle layers' cations, so they leave out surface states and confinement.", "the_film's_own_edges": {"r²SCAN+rVV10": {"top": {"ionisation_energy": 6.04, "electron_affinity": 1.85}, "bottom": {"ionisation_energy": 6.04, "electron_affinity": 1.85}, "gap": 4.19}, "one-shot HSE06": {"top": {"ionisation_energy": 6.79, "electron_affinity": 1.46}, "bottom": {"ionisation_energy": 6.79, "electron_affinity": 1.46}, "gap": 5.33}}, "the_crystal's_edges": {"r²SCAN+rVV10": {"top": {"ionisation_energy": 6.08, "electron_affinity": 1.94}, "bottom": {"ionisation_energy": 6.08, "electron_affinity": 1.94}, "gap": 4.15}, "one-shot HSE06": {"top": {"ionisation_energy": 6.81, "electron_affinity": 1.5}, "bottom": {"ionisation_energy": 6.81, "electron_affinity": 1.5}, "gap": 5.31}}}, "r²SCAN+rVV10_structure": {"about": "Coordinations are Hoppe's effective ones, with their weighted bond lengths. An anion's charge is Bader's, with its hydrogens'. A face's anions are those down to 1.2 Å under its outer layer of cations.", "space_group_within_0.05_A": "P-1", "its_cut_leaves_two_like_faces": true, "the_crystal": {"coordination": 6.7, "bond_A": 2.143, "bader_charge_e": 2.67, "anions": ["8 O on 3 cations at 2.10 Å, -1.31 e", "8 O on 4 cations at 2.21 Å, -1.36 e"]}, "layers_of_cations_from_the_top": {"coordination": [5.3, 6.5, 6.7, 6.7, 6.7, 6.7, 6.5, 5.3], "bond_A": [2.079, 2.137, 2.134, 2.139, 2.139, 2.134, 2.137, 2.079], "bader_charge_e": [2.59, 2.65, 2.67, 2.67, 2.67, 2.67, 2.65, 2.59]}, "spacings_between_them_A": [1.269, 2.278, 1.438, 2.187, 1.438, 2.278, 1.269], "their_changes_from_the_crystal's_percent": [-16.5, 7.4, -5.4, 3.2, -5.4, 7.5, -16.5], "each_face's_anions_and_any_foreign_ones_inside": {"top": ["2 O on 2 cations at 1.99 Å, -1.25 e", "8 O on 3 cations at 2.12 Å, -1.32 e"], "bottom": ["2 O on 2 cations at 1.99 Å, -1.25 e", "8 O on 3 cations at 2.12 Å, -1.32 e"]}, "cell_A": [[10.583, 0.0, 0.0], [-0.814, 7.283, 0.0], [0.0, 0.0, 27.0]], "fractional_positions": {"O": "0.1882 0.5157 0.7410; 0.6882 0.5157 0.7410; 0.9512 0.5283 0.7391; 0.4512 0.5283 0.7391; 0.7478 0.9276 0.7359; 0.2478 0.9276 0.7359; 0.0087 0.0095 0.7288; 0.5087 0.0095 0.7288; 0.8854 0.2539 0.6851; 0.3854 0.2539 0.6851; 0.1411 0.3118 0.6664; 0.6411 0.3118 0.6664; 0.9509 0.7415 0.6637; 0.4509 0.7415 0.6637; 0.1980 0.7294 0.6594; 0.6980 0.7294 0.6594; 0.7405 0.0323 0.6095; 0.2405 0.0323 0.6095; 0.9921 0.0440 0.6064; 0.4921 0.0440 0.6064; 0.8060 0.4438 0.6035; 0.3060 0.4438 0.6035; 0.0621 0.5210 0.5826; 0.5621 0.5210 0.5826; 0.9182 0.7627 0.5535; 0.4182 0.7627 0.5535; 0.1747 0.8480 0.5315; 0.6747 0.8480 0.5315; 0.9933 0.2435 0.5273; 0.4933 0.2435 0.5273; 0.2443 0.2506 0.5257; 0.7443 0.2506 0.5257; 0.7800 0.5508 0.4743; 0.2800 0.5508 0.4743; 0.0310 0.5578 0.4727; 0.5310 0.5578 0.4727; 0.8497 0.9533 0.4685; 0.3497 0.9533 0.4685; 0.1062 0.0387 0.4465; 0.6062 0.0387 0.4465; 0.9621 0.2803 0.4175; 0.4621 0.2803 0.4175; 0.2182 0.3577 0.3965; 0.7182 0.3577 0.3965; 0.0322 0.7574 0.3936; 0.5322 0.7574 0.3936; 0.2838 0.7692 0.3905; 0.7838 0.7692 0.3905; 0.3263 0.0721 0.3406; 0.8263 0.0721 0.3406; 0.0734 0.0602 0.3364; 0.5734 0.0602 0.3364; 0.8832 0.4896 0.3337; 0.3832 0.4897 0.3337; 0.1390 0.5478 0.3149; 0.6390 0.5478 0.3149; 0.0156 0.7923 0.2712; 0.5156 0.7923 0.2712; 0.2765 0.8741 0.2641; 0.7765 0.8741 0.2641; 0.0731 0.2735 0.2609; 0.5731 0.2735 0.2609; 0.8361 0.2860 0.2590; 0.3361 0.2860 0.2590", "Zr": "0.0449 0.2961 0.7275; 0.5449 0.2961 0.7275; 0.0895 0.7562 0.7228; 0.5895 0.7562 0.7228; 0.8118 0.5034 0.6811; 0.3119 0.5034 0.6811; 0.8489 0.9732 0.6752; 0.3489 0.9732 0.6752; 0.0861 0.8012 0.5974; 0.5861 0.8012 0.5974; 0.1306 0.2714 0.5901; 0.6306 0.2714 0.5901; 0.8550 0.0133 0.5438; 0.3550 0.0133 0.5438; 0.8955 0.4860 0.5372; 0.3955 0.4860 0.5372; 0.1288 0.3154 0.4628; 0.6288 0.3154 0.4628; 0.1694 0.7881 0.4562; 0.6694 0.7881 0.4562; 0.8937 0.5300 0.4099; 0.3937 0.5300 0.4099; 0.9381 0.0001 0.4026; 0.4381 0.0001 0.4026; 0.1755 0.8286 0.3248; 0.6755 0.8286 0.3248; 0.2124 0.2983 0.3189; 0.7124 0.2983 0.3189; 0.4349 0.0455 0.2772; 0.9349 0.0455 0.2772; 0.9794 0.5057 0.2725; 0.4794 0.5057 0.2725"}}, "run_times": ["a crystal's r²SCAN+rVV10 relaxation in VASP, with steps from PET-MAD (12 atoms): 274 s on 16 vCPUs (AMD EPYC).", "a search of the faces with the learned potential PET-MAD, 5 runs (48 to 96 atoms): 105 to 742 s each on 16 vCPUs (AMD EPYC, Intel Xeon).", "a film's r²SCAN+rVV10 relaxation in VASP, with steps from PET-MAD, 3 runs (48 to 96 atoms): 593 to 1,106 s each on 16 vCPUs (AMD EPYC, Intel Xeon).", "relaxations with the learned potential PET-MAD, 2 runs (48 to 96 atoms): 30 to 48 s each on 8 vCPUs (AMD EPYC, Intel Xeon).", "a film's single points in VASP, in r²SCAN+rVV10, r²SCAN, PBEsol and the LDA, with Bader's charges by critic2 (96 atoms): 1,695 s on 16 vCPUs (AMD EPYC).", "a film's one-shot HSE06 single point in VASP, after one in r²SCAN+rVV10 (96 atoms): 1,944 s on 32 vCPUs (Intel Xeon).", "a crystal's single points in VASP, in r²SCAN+rVV10, r²SCAN, PBEsol and the LDA, with Bader's charges by critic2 (24 atoms): 339 s on 8 vCPUs (AMD EPYC).", "a crystal's one-shot HSE06 single point in VASP, after one in r²SCAN+rVV10 (24 atoms): 290 s on 16 vCPUs (AMD EPYC).", "a crystal's single points in VASP, in r²SCAN+rVV10, r²SCAN, PBEsol and the LDA, with Bader's charges by critic2 (12 atoms): 179 s on 16 vCPUs (AMD EPYC).", "a crystal's one-shot HSE06 single point in VASP, after one in r²SCAN+rVV10 (12 atoms): 197 s on 8 vCPUs (AMD EPYC)."]}